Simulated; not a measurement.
{"formula": "ZrCuGe2", "space_group": "P4/nmm", "property": "orbital make-up of the electronic states", "method": {"name": "r²SCAN, with Löwdin's projections of the states", "program": "our DFT code", "known_error": "In our tests on 61 crystals, our DFT code and VASP agreed within 0.05 eV on a centre and 1 point on a share nine times in ten, but another choice of orbitals often changes a share by 10 to 60% of itself, and typically moves a centre by 0.1 eV, or by 0.3 for an early metal's d and 0.7 for a metal's p."}, "notes": ["Our DFT code projects the states on free atoms' orbitals, made orthogonal by Löwdin's method, and our own script averages over energy, so counts and shares are approximate.", "A shell's centre is the mean energy of the middle 80% of its filled states, over all its element's atoms, and its marks are the means around their 10% and 90% points. Its count includes its share of the bonds, so a formally empty shell has one too.", "Energies are from the Fermi level, and states are counted down to −12 eV, or −17 for Zr 4d, Ge 4s and Ge 4p. A shell may have gaps between its marks, so its centre is a mean and needn't be a level. Weight in a distant band can pull a mark far out, and the centre too.", "Densities of states are of both spins, and are converged to about 5%, except beside narrow peaks and in dips. Those at the Fermi level are averaged over about 0.1 eV, so beside a steep edge they take in its tail.", "The rest of the states lies in shells that aren't named, such as most elements' outer s, or in no orbital, as between the atoms. Most metals' empty p shells aren't projected on, so their neighbours' counts and shares take in part of that weight."], "structure": {"origin_choice": 2, "cell": {"a": 3.787, "c": 9.201}, "sites": [["Zr", "2c", 0.25, 0.25, 0.2624], ["Cu", "2a", 0.75, 0.25, 0], ["Ge", "2b", 0.75, 0.25, 0.5], ["Ge", "2c", 0.25, 0.25, 0.8293]], "relaxed_in": "r²SCAN", "starting_structure": "a calculated one from the Materials Project"}, "values": {"filled_shells": {"Zr 4d": {"electrons_per_atom": 3.2, "centre_eV": -2.22, "lower_mark_eV": -7.0, "upper_mark_eV": -0.4}, "Cu 3d": {"electrons_per_atom": 9.7, "centre_eV": -3.33, "lower_mark_eV": -4.5, "upper_mark_eV": -2.0}, "Ge 4s": {"electrons_per_atom": 1.4, "centre_eV": -8.67, "lower_mark_eV": -11.0, "upper_mark_eV": -3.7}, "Ge 4p": {"electrons_per_atom": 2.9, "centre_eV": -3.08, "lower_mark_eV": -7.0, "upper_mark_eV": -0.8}}, "states_at_the_fermi_level_per_eV_per_atom": 0.4, "mean_states_per_eV_per_atom_in_ranges_from_the_fermi_level": {"−1.5 to 0 eV": 0.58, "−0.3 to 0 eV": 0.48, "0 to 0.3 eV": 0.28, "0 to 1.5 eV": 0.23}, "shares_at_the_fermi_level_percent": {"Zr 4d": 50, "Ge 4p": 33, "Cu 3d": 9, "Ge 4s": 2, "the rest": 6}, "states_at_the_fermi_level_per_eV_per_atom_of_its_element": {"Zr 4d": 0.8, "Cu 3d": 0.14, "Ge 4s": 0.019, "Ge 4p": 0.26}}, "ground_state": {"method": "r²SCAN", "program": "our DFT code", "energy_above_hull_meV_per_atom": 0, "magnetic_order": "none"}, "notes_on_the_results": {"notes": ["Within 1.5 eV of the Fermi level the density of states, per eV and atom and averaged over about 0.1 eV, is highest (0.90) at the lower end of that range. Within 1.5 eV of the Fermi level it is lowest (0.13) at +1.15 eV."]}, "run_times": {"this_property": ["Our DFT code, r²SCAN single point with density of states (8 atoms, 324 k-points, 2,023-point k-mesh for the density of states): 19 s on 4 vCPUs (AMD EPYC)."]}}